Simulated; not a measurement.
{"formula": "SrNiNpS3", "space_group": "Cmcm", "property": "magnetic ground state among collinear orders", "method": {"name": "r²SCAN", "program": "dft", "known_error": "On compounds of Ce, Yb and the actinides in our tests, it told rightly whether a magnet has a net moment or is an antiferromagnet in 29 of 41, and gave moments to 30 of 43 that have no magnetic order."}, "notes": ["The moments are spins alone, and a site's is that within a sphere whose radius is about 0.4 of its atom's shortest bond.", "A label such as S1 counts that element's sites, in the structure's order.", "The values with spin–orbit coupling rest on a further run, with no atom moved and the spins started along c. All the others leave it out. A small change in an actinide's spin doesn't show that the coupling matters little.", "A partly filled 5f shell has several states in r²SCAN, and a calculation can end in one that is up to 0.1 eV per atom above the lowest, with another gap and another ranking of the magnetic orders.", "The moments on neptunium are the spins alone, without the orbital moment, which opposes the spin and is usually as large or larger. The real moments on neptunium, and their order, may be quite different, or they may vanish.", "r²SCAN puts the filled 5f levels of neptunium too high and the empty ones too low, so the real gap may be much wider than r²SCAN's.", "The ground state's two gaps alone don't show whether spin–orbit coupling has inverted the bands."], "caution": "Some of these results are doubtful; see the notes after them.", "values": {"magnetic_order": "ferrimagnetic", "kind_of_order_is_decided_in_this_method": false, "net_moment_μB_per_formula_unit": 3.0, "magnetisation_T": 0.27, "site_moments_μB": {"Ni": -0.41, "Np": 3.18, "S1": -0.05, "S2": -0.05}, "with_spin_orbit": {"sizes_of_spin_moments_μB": {"Ni": 0.37, "Np": 3.0}, "net_spin_moment_μB_per_formula_unit": 2.87}, "without_it_on_the_same_k_points": {"sizes_of_spin_moments_μB": {"Ni": 0.41, "Np": 3.18}, "net_spin_moment_μB_per_formula_unit": 3.0}, "list_of_orders": [{"order": "the ground state's order (spins opposed in all of the Ni–Np pairs at 3.23 Å, none of the Np–Np pairs at 3.92 Å, none at 5.09 Å, all of the Ni–Np pairs at 6.60 Å and none of the Np–Np pairs at 6.73 Å)", "energy_meV_per_magnetic_atom": 0}, {"order": "spins opposed in all of the Ni–Np pairs at 3.23 Å, none of the Np–Np pairs at 3.92 Å, none at 5.09 Å, none of the Ni–Np pairs at 6.60 Å and all of the Np–Np pairs at 6.73 Å", "energy_meV_per_magnetic_atom": 0.8}, {"order": "spins opposed in all of the Np–Np pairs at 3.92 Å, none at 5.09 Å and half at 6.73 Å (no moment on Ni)", "energy_meV_per_magnetic_atom": 27}, {"order": "spins opposed in all of the Np–Np pairs at 3.92 Å, all at 5.09 Å and half at 6.73 Å (no moment on Ni)", "energy_meV_per_magnetic_atom": 28}]}, "structure": {"cell": {"a": 3.917, "b": 12.869, "c": 10.181}, "sites": [["Sr", "4c", 0, 0.2565, 0.25], ["Ni", "4c", 0, 0.5268, 0.25], ["Np", "4a", 0, 0, 0], ["S", "4c", 0, 0.9309, 0.25], ["S", "8f", 0, 0.3632, 0.5756]], "relaxed_in": "r²SCAN", "starting_structure": "a calculated one from the Alexandria database"}, "ground_state": {"method": "r²SCAN", "program": "dft", "energy_above_hull_meV_per_atom": 21}, "notes_on_the_results": {"notes": ["By their coarse meshes of k-points, the list's energies can be several meV off.", "The magnetic order is undecided, since the lowest states are too close to rank with confidence. One of them has opposed spins and no net moment, and the values are for another. The pairs that S bridges at over 140° are Np–S–Np at 5.09 Å (142°), all parallel.", "This is the lowest state found from 13 collinear starts. The list's distances and energies, per Np, are from rougher runs with fewer k-points, on the structure relaxed from parallel spins. Some spins of a parallel start turned over by themselves, so there is no relaxed parallel state to compare with. The gap depends on the order: in r²SCAN and on the same k-points, another state, with opposed spins and no net moment, has a gap that is 0.12 eV wider. The list leaves out further states, from +32 up."]}}